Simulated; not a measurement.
{"formula": "Sc5Sn3", "space_group": "P6_3/mcm", "property": "surface energy and work function", "of": {"face": "(0 0 0 1)", "terminations": ["2 Sc, with Sc3Sn3 at 1.52 Å beneath it as cut", "Sc3Sn3, with 2 Sc at 1.52 Å beneath it as cut"]}, "method": {"name": "r²SCAN on a slab", "program": "dft", "known_error": "In our r²SCAN tests, work functions were 0.2 eV too low on average and up to 0.7 (37 faces of 16 crystals), and five elements' mean surface energies within 21% of measurement; compounds' are untested."}, "notes": ["The surface stress is rough: in our test on one face of a metal, it went from 0.8 to 1.9 N/m with the mesh and the thickness.", "The cut breaks 22.8 Sc–Sc (3.05 to 3.64 Å), 19.5 Sc–Sn (3.01 to 3.32 Å) and 4.9 Sn–Sn (3.53 Å) bonds per nm², for the two new faces together.", "The slab's two sides differ, so its energy and stress are their means, and any pair of numbers is in the order of the terminations.", "The slab is bare and stoichiometric. A learned potential (PET-OMat) chose its cut and starting positions, from which r²SCAN relaxed it, with its middle held. A reconstruction may have been missed, and no other thickness was tried.", "The values leave out spin–orbit coupling."], "values": {"mean_surface_energy_J_per_m2": 1.23, "work_function_eV": [2.34, 4.36], "mean_tensile_surface_stress_averaged_over_directions_N_per_m": 0.3, "outer_atoms_move_out_from_slab_middle_A": [{"Sc": -0.07}, {"Sc": -0.22, "Sn": 0.01}]}, "structure": {"cell": {"a": 8.424, "c": 6.094}, "sites": [["Sc", "4d", "1/3", "2/3", 0], ["Sc", "6g", 0.2372, 0, 0.25], ["Sn", "6g", 0.606, 0, 0.25]], "relaxed_in": "r²SCAN", "starting_structure": "a measured one from the Crystallography Open Database", "slab": {"atoms": 32, "thickness_A": 12.2, "surface_cell": {"a": 8.42, "b": 8.42, "gamma": 120.0}}}, "ground_state": {"method": "r²SCAN", "program": "dft", "energy_above_hull_meV_per_atom": 0, "magnetic_order": "none"}, "notes_on_the_results": {"notes": ["Another cut of this face gives 1.16 J/m²."]}, "run_times": {"this_property": ["The learned potential PET-OMat, first guess at the structure, which DFT may not use (16 atoms): 12 s on 4 vCPUs (AMD EPYC).", "The learned potential PET-OMat, screening and relaxations of candidate slabs, 3 runs (at most 112 atoms): from 62 s (1 face) to 2.9 min (12 faces) on 16 vCPUs (AMD EPYC), summing to 5.3 min.", "r²SCAN relaxation in a fixed cell, 4 runs (cell with vacuum): from 28 s (32 atoms, 25 k-points, 5 steps) to 1.8 min (48 atoms, 20 k-points, 5 steps) on 16 vCPUs (AMD EPYC), summing to 3.5 min.", "r²SCAN single point, 7 runs: from 15 s (16 atoms, 539 k-points) to 2.1 min (48 atoms, 42 k-points, cell with vacuum) on 16 vCPUs, summing to 5.2 min.", "Together these used 3.8 vCPU-hours.", "These runs were for 4 cuts of its faces together."]}}